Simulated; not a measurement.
{"formula": "HfCr2Ga4", "space_group": "I4/mmm", "property": "orbital make-up of the electronic states", "method": {"name": "r²SCAN, with Löwdin's projections of the states", "program": "our DFT code", "known_error": "In our tests on 61 crystals, our DFT code and VASP agreed within 0.05 eV on a centre and 1 point on a share nine times in ten, but another choice of orbitals often changes a share by 10 to 60% of itself, and typically moves a centre by 0.1 eV, or by 0.3 for an early metal's d and 0.7 for a metal's p."}, "notes": ["Our DFT code projects the states on free atoms' orbitals, made orthogonal by Löwdin's method, and our own script averages over energy, so counts and shares are approximate.", "A shell's centre is the mean energy of the middle 80% of its filled states, over all its element's atoms, and its marks are the means around their 10% and 90% points. Its count includes its share of the bonds, so a formally empty shell has one too.", "Energies are from the Fermi level, and states are counted down to −17 eV. A shell may have gaps between its marks, so its centre is a mean and needn't be a level. Weight in a distant band can pull a mark far out, and the centre too.", "Densities of states are of both spins, and are converged to about 5%, except beside narrow peaks and in dips. Those at the Fermi level are averaged over about 0.1 eV, so beside a steep edge they take in its tail.", "The rest of the states lies in shells that aren't named, such as most elements' outer s, or in no orbital, as between the atoms. Most metals' empty p shells aren't projected on, so their neighbours' counts and shares take in part of that weight.", "These states are calculated without spin–orbit coupling, which would split Hf 5d.", "The remaining notes are on the crystal's structure and ground state.", "r²SCAN puts the magnetic metals Cr, Fe and Co too low in energy beside many of their compounds, so one that has been made can seem unstable, most of all where that element is among its competing phases.", "r²SCAN can give a metal moments that are too large, or that the real one lacks, and can choose the wrong order."], "structure": {"cell": {"a": 6.484, "c": 5.185}, "sites": [["Hf", "2a", 0, 0, 0], ["Cr", "4d", 0, 0.5, 0.25], ["Ga", "8h", 0.3045, 0.3045, 0]], "relaxed_in": "r²SCAN", "starting_structure": "a calculated one from the Alexandria database"}, "values": {"filled_shells": {"Hf 5d": {"electrons_per_atom": 3.2, "centre_eV": -2.39, "lower_mark_eV": -7.2, "upper_mark_eV": -0.4}, "Cr 3d": {"electrons_per_atom": 5.0, "centre_eV": -2.65, "lower_mark_eV": -4.8, "upper_mark_eV": -0.9}, "Ga 4s": {"electrons_per_atom": 1.0, "centre_eV": -7.61, "lower_mark_eV": -10.7, "upper_mark_eV": -2.9}, "Ga 4p": {"electrons_per_atom": 2.3, "centre_eV": -4.17, "lower_mark_eV": -8.8, "upper_mark_eV": -1.3}}, "states_at_the_fermi_level_per_eV_per_atom": 0.24, "mean_states_per_eV_per_atom_in_ranges_from_the_fermi_level": {"−1.5 to 0 eV": 0.42, "−0.3 to 0 eV": 0.32, "0 to 0.3 eV": 0.58, "0 to 1.5 eV": 0.72}, "shares_at_the_fermi_level_percent": {"Cr 3d": 48, "Ga 4p": 18, "Ga 4s": 16, "Hf 5d": 14, "the rest": 4}, "states_at_the_fermi_level_per_eV_per_atom_of_its_element": {"Hf 5d": 0.24, "Cr 3d": 0.4, "Ga 4s": 0.067, "Ga 4p": 0.077}}, "ground_state": {"method": "r²SCAN", "program": "our DFT code", "energy_above_hull_meV_per_atom": 61, "magnetic_order": "antiferromagnetic"}, "notes_on_the_results": {"notes": ["Within 1.5 eV of the Fermi level the density of states, per eV and atom and averaged over about 0.1 eV, is highest (1.05) at +1.20 eV. Within 1.5 eV of the Fermi level it is lowest (0.21) at −0.05 eV."]}, "run_times": {"this_property": ["Our DFT code, r²SCAN single point with density of states (14 atoms, 252 k-points, 1,300-point k-mesh for the density of states, spin-polarised): 49 s on 16 vCPUs (Intel Xeon)."]}}